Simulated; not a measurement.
{"formula": "Ba2PtIn7", "space_group": "P-4m2", "property": "plasma frequency and Fermi velocity", "method": {"name": "r²SCAN", "program": "The DFT code and BoltzTraP2 26.3.1", "known_error": "In our tests on 28 metals, its plasma frequencies missed the measured ones by 13% in the median and were mostly too high, most of all in the magnets Fe and FeSn, at 1.7 and 2.6 times the measured."}, "notes": ["BoltzTraP2 interpolated the bands from 3200 irreducible k-points. The sums over the Fermi surface are at 300 K, without spin–orbit coupling. The plasma frequency is Drude's, unscreened. All electrons are taken to have one mean free path λ, which isn't calculated. Correlations that make electrons heavier are left out."], "values": {"plasma_frequency_eV": 4.21, "rms_fermi_velocity_1e5_m_per_s": 7.04, "resistivity_times_mean_free_path_1e-16_ohm_m2": 21.1, "lowest_plasma_frequency_eV": 2.92, "highest_plasma_frequency_eV": 4.73, "resistivity_times_mean_free_path_along_best_axis_1e-16_ohm_m2": 16.9, "resistivity_times_mean_free_path_along_worst_axis_1e-16_ohm_m2": 42.8}, "structure": {"cell": {"a": 4.907, "c": 11.878}, "sites": [["Ba", "2g", 0, 0.5, 0.2365], ["Pt", "1a", 0, 0, 0], ["In", "1b", 0.5, 0.5, 0], ["In", "1c", 0.5, 0.5, 0.5], ["In", "1d", 0, 0, 0.5], ["In", "2g", 0, 0.5, 0.6417], ["In", "2g", 0, 0.5, 0.8842]], "relaxed_in": "r²SCAN", "starting_structure": "a calculated one from the Alexandria database"}, "ground_state": {"method": "r²SCAN", "program": "dft", "energy_above_hull_meV_per_atom": 74, "magnetic_order": "none"}, "notes_on_the_results": {"notes": ["The plasma frequency is 4.73 eV in the ab plane and 2.92 along c, with a root mean square of 4.21. On their own k-mesh, these sums have 0.39 states per eV and atom at the Fermi level.", "The resistivity times λ is 16.9 × 10⁻¹⁶ Ω m² in the ab plane and 42.8 along c, with a harmonic mean of 21.1."]}, "run_times": {"this_property": ["r²SCAN single point with band energies (10 atoms, 192 k-points, bands at 40 k-points): 26 s on 4 vCPUs (AMD EPYC).", "r²SCAN single point with band energies, 11 runs (10 atoms, 192 k-points): from 15 s (bands at 84 k-points) to 77 s (bands at 1,600 k-points) on 16 vCPUs (AMD EPYC), summing to 7.1 min.", "BoltzTraP2, band interpolation and Boltzmann transport, 5 runs (10 atoms, 5 bands): from 4 s (40 irreducible k-points) to 18 s (1,176 irreducible k-points) on 4 vCPUs (AMD EPYC), summing to 38 s.", "BoltzTraP2, band interpolation and Boltzmann transport (10 atoms, 5 bands, 3,200 irreducible k-points): 72 s on 32 vCPUs (AMD EPYC).", "Together these used 2.6 vCPU-hours."]}}